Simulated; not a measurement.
{"material": "amorphous Fe₇₅P₂₅", "nominal_atomic_percent": {"Fe": 75.0, "P": 25.0}, "how_its_cells_were_made": "The learned potential PET-OMat-S 1.0 cooled 4 melts of about 100 atoms (starting temperature 1500 to 1700 K) at 17 to 18 K/ps, with its pressure corrected to DFT's, to 45% of their starting temperature, and then to 300 K in a few ps. VASP, in r²SCAN at one k-point, with collinear spin from a ferromagnetic start, then relaxed each glass's atoms and volume at 0 K. So fast a quench leaves more disorder than a real glass has, and the composition may really crystallise or unmix.", "cell": "Number 4 of 4. One cell's values scatter about the glass's.", "atoms_in_the_cell": {"Fe": 77, "P": 26}, "structure": {"method": "A learned potential's quench, relaxed in r²SCAN by VASP.", "cubic_cell_side_angstrom": 10.634, "positions_angstrom": {"Fe": [[9.6, 0.35, 1.59], [9.19, 1.17, 9.08], [10.09, 2.8, 0.48], [4.78, 3.31, 7.51], [3.59, 4.26, 10.2], [8.59, 10.42, 4.03], [2.76, 0.31, 9.93], [3.76, 1.33, 5.61], [8.69, 2.89, 7.14], [0.5, 3.82, 6.14], [9.84, 1.65, 5.3], [6.4, 6.37, 6.78], [6.12, 10.23, 5.07], [10.22, 7.71, 7.94], [2.37, 5.02, 4.12], [5.04, 3.28, 4.61], [1.45, 9.63, 0.97], [4.97, 0.45, 7.64], [2.95, 6.52, 9.45], [2.45, 4.44, 8.01], [3.95, 7.39, 7.41], [1.81, 2.64, 10.06], [5.82, 3.4, 10.39], [5.47, 7.62, 4.99], [3.82, 6.74, 3.03], [1.93, 8.6, 9.09], [7.57, 1.99, 4.55], [7.94, 8.38, 6.03], [7.3, 4.19, 3.38], [3.44, 2.38, 3.11], [6.74, 0.08, 2.37], [9.29, 5.5, 9.85], [7.0, 4.72, 8.44], [4.74, 4.49, 2.23], [3.75, 2.26, 0.84], [8.11, 8.63, 1.75], [6.73, 2.02, 8.46], [7.85, 0.37, 6.64], [7.97, 6.24, 4.72], [5.86, 2.35, 2.09], [3.75, 9.47, 5.52], [2.38, 1.96, 7.66], [3.88, 10.6, 1.55], [10.51, 5.39, 4.06], [10.13, 9.46, 10.18], [5.5, 0.61, 10.44], [5.99, 7.46, 9.03], [1.88, 3.82, 1.95], [10.6, 3.59, 8.63], [2.51, 0.02, 3.66], [5.82, 8.71, 0.56], [0.64, 10.45, 8.26], [3.51, 8.08, 0.61], [8.28, 8.16, 9.8], [4.37, 9.22, 9.22], [1.66, 8.51, 6.61], [1.48, 2.4, 4.36], [8.87, 6.24, 2.24], [1.33, 7.86, 4.26], [10.02, 2.96, 3.17], [9.58, 8.05, 3.74], [1.42, 1.4, 1.85], [7.61, 1.75, 0.23], [1.08, 6.62, 2.14], [5.23, 6.03, 0.32], [9.3, 5.46, 6.77], [0.42, 7.24, 10.39], [4.22, 5.29, 6.09], [1.43, 6.08, 6.38], [6.87, 9.98, 8.81], [5.04, 8.98, 2.98], [7.61, 4.45, 0.97], [1.15, 4.92, 10.52], [10.06, 9.64, 5.88], [1.42, 0.33, 5.8], [6.38, 6.64, 2.59], [6.85, 4.09, 6.06]], "P": [[10.25, 8.37, 1.62], [8.13, 2.08, 2.34], [7.72, 10.17, 0.28], [8.39, 3.37, 9.51], [0.69, 5.83, 8.52], [8.11, 6.7, 8.21], [0.06, 1.72, 7.31], [0.5, 0.81, 10.43], [9.08, 9.66, 8.06], [5.69, 5.45, 4.38], [5.74, 8.87, 7.03], [7.25, 8.53, 3.75], [10.33, 4.74, 1.66], [4.14, 2.1, 9.27], [2.89, 3.47, 5.88], [4.8, 5.42, 8.48], [10.23, 7.27, 5.69], [2.83, 10.25, 7.57], [3.0, 5.78, 1.12], [0.2, 0.46, 3.7], [8.99, 3.89, 5.06], [7.37, 6.76, 0.57], [6.08, 1.85, 6.22], [3.19, 7.13, 5.27], [4.82, 0.71, 3.58], [2.7, 8.69, 2.65]]}}, "density": {"method": "The volume that VASP's r²SCAN gave after the learned potential's quench.", "known_error": "Against 31 measured amorphous metals it was 3% high on average, and its root-mean-square error in a change was 9%.", "g_per_cm3": 7.05}}